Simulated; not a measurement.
{"formula": "BaSrAs4", "space_group": "Pm", "property": "lattice thermal conductivity", "of": {"temperature_K": 300}, "method": {"name": "the phonons' Boltzmann equation with three-phonon, four-phonon and isotope scattering but none by electrons, and wave-like tunnelling between branches, on forces from r²SCAN+rVV10", "program": "The DFT code, phono3py 4.13 and FourPhonon 1.3, with our own scripts for the force constants", "known_error": "In our test of r²SCAN near 300 K on 44 crystals that are bonded in three dimensions, it lay typically 13% above single crystals' measured values and 50% above polycrystals', and one in ten was off by a factor of 2. None of those was a metal or a magnet, or held hydrogen."}, "notes": ["Ba and Sr are ordered here on sites with like surroundings, over which a real sample may mix them at random. The conductivity is the ordered model's. Scattering by disorder is left out, so the disordered alloy's may be several times lower, above all where it mixes unlike masses.", "The conductivity is a mean over directions, for the perfect lattice as it is at 0 K, whether or not that survives to this temperature.", "The force constants were fitted to the forces in 244 randomly displaced supercells, without the long-range forces of Born charges, which need a gap.", "The strongest bonds set the cubic forces' share, which says little of a loosely held atom.", "The carriers' medians are weighted by the heat that each mode carries, and that of the free path needn't be the product of the other two. These medians follow whichever modes still carry the heat, so more scattering can raise them.", "The carriers' speed along a direction is only its part that way, and the figures that name no direction are of the mean.", "Branches are counted from the lowest at each wavevector.", "The phonons' mesh has 1,995 wavevectors, and a listed mode's share of the heat is that of all its equivalent wavevectors together. The modes nearest Γ also stand for the longer waves that the mesh misses, so their shares, and those of the lowest frequencies, depend on the mesh.", "Tunnelling between branches is in the conductivity, and is left out of the shares of the heat and of the medians.", "An element's sites are numbered in the order in which the structure lists them.", "The heat capacity and the diffusivity too are the vibrations' alone.", "The supercells' electrons are smeared by 0.2 eV, which weakens any anomaly that comes from the Fermi surface.", "Wavevectors q are in the reciprocal axes of the conventional cell."], "caution": "The crystal's structure or ground state is in some doubt; see the notes after the results.", "structure": {"cell": {"a": 4.727, "b": 3.887, "c": 8.944, "beta": 98.73}, "sites": [["Ba", "1a", 0, 0, 0], ["Sr", "1b", 0.194, 0.5, 0.4472], ["As", "1a", 0.4349, 0, 0.7348], ["As", "1a", 0.6603, 0, 0.3326], ["As", "1b", 0.5467, 0.5, 0.1527], ["As", "1b", 0.7519, 0.5, 0.6924]], "relaxed_in": "r²SCAN+rVV10", "starting_structure": "a calculated one from the Open Quantum Materials Database"}, "values": {"conductivity_W_per_m_K": 2.5, "conductivity_by_axis_W_per_m_K": {"a": 2.0, "b": 4.2, "c": 1.4}, "principal_conductivities_W_per_m_K": [1.3, 2.0, 4.2], "isotopically_pure_conductivity_W_per_m_K": 2.5, "conductivity_in_100_nm_grains_W_per_m_K": 1.9, "conductivity_by_axis_within_one_100_nm_grain_W_per_m_K": {"a": 1.4, "b": 3.2, "c": 0.92}, "frequency_below_which_heat_is_carried_in_100_nm_grains_cm-1": {"50%": 56, "90%": 109}, "percent_of_heat_by_the_lowest_three_branches_in_100_nm_grains": 62, "lattice_thermal_diffusivity_mm2_per_s": 1.7, "isochoric_heat_capacity_MJ_per_m3_K": 1.48, "heat_carriers": {"median_free_path_nm": 16, "median_speed_km_per_s": 1.9, "median_lifetime_ps": 8.0, "percent_of_heat_capacity_that_carries_half_the_heat": 1.9}, "heat_carriers_along_the_best_direction": {"median_speed_km_per_s": 1.6, "median_lifetime_ps": 6.1, "percent_of_heat_capacity_that_carries_half_the_heat": 2.0}, "heat_carriers_along_the_worst_direction": {"median_speed_km_per_s": 1.2, "median_lifetime_ps": 13, "percent_of_heat_capacity_that_carries_half_the_heat": 0.44}, "frequency_below_which_heat_is_carried_cm-1": {"50%": 43, "90%": 102}, "percent_of_heat_by_frequency_cm-1": {"0 to 20": 21, "20 to 40": 25, "40 to 60": 19, "60 to 80": 14, "80 to 100": 10, "100 to 120": 6, "over 120": 5}, "percent_of_heat_by_branch": {"1": 22, "2": 22, "3": 27, "4": 6, "5": 5, "6": 6, "7 to 18": 12}, "modes_that_carry_the_most_heat": [{"branch": 3, "at": "q = (0, 1/19, 0)", "equivalent_wavevectors": 2, "frequency_cm-1": 20, "speed_km_per_s": 4.1, "lifetime_ps": 130, "percent_of_heat": 4.0}, {"branch": 3, "at": "q = (1/15, 0, 0)", "equivalent_wavevectors": 2, "frequency_cm-1": 17, "speed_km_per_s": 3.7, "lifetime_ps": 94, "percent_of_heat": 2.4}, {"branch": 3, "at": "q = (0, 0, 1/7)", "equivalent_wavevectors": 2, "frequency_cm-1": 18, "speed_km_per_s": 3.3, "lifetime_ps": 82, "percent_of_heat": 2.1}, {"branch": 3, "at": "q = (1/15, 1/19, 0)", "equivalent_wavevectors": 4, "frequency_cm-1": 28, "speed_km_per_s": 4.1, "lifetime_ps": 30, "percent_of_heat": 1.7}, {"branch": 3, "at": "q = (0, 1/19, 1/7)", "equivalent_wavevectors": 4, "frequency_cm-1": 28, "speed_km_per_s": 4.0, "lifetime_ps": 30, "percent_of_heat": 1.7}, {"branch": 1, "at": "q = (0, 1/19, 0)", "equivalent_wavevectors": 2, "frequency_cm-1": 9, "speed_km_per_s": 2.1, "lifetime_ps": 140, "percent_of_heat": 1.1}, {"branch": 1, "at": "q = (1/15, 1/19, 0)", "equivalent_wavevectors": 4, "frequency_cm-1": 12, "speed_km_per_s": 2.1, "lifetime_ps": 63, "percent_of_heat": 1.0}, {"branch": 3, "at": "q = (0, 2/19, 0)", "equivalent_wavevectors": 2, "frequency_cm-1": 38, "speed_km_per_s": 4.1, "lifetime_ps": 40, "percent_of_heat": 0.9}], "heat_capacity_weighted_anharmonic_linewidth_percent_of_frequency": 1.9, "cubic_forces_at_classical_thermal_displacements_percent_of_harmonic": 21, "four_phonon_percent_of_heat_carrying_phonons_scattering": 6, "tunnelling_percent_of_conductivity": 3}, "ground_state": {"method": "r²SCAN+rVV10", "program": "dft", "energy_above_hull_meV_per_atom": 35, "magnetic_order": "none"}, "notes_on_the_results": {"notes": ["The direction of the lowest principal value lies 7° from the normal to a and b.", "In r²SCAN+rVV10 the crystal has no gap, or one of under 0.1 eV. Heat that electrons carry, which is most of a good metal's, is left out, and so is their scattering of phonons. In our test, InAs, InSb and black phosphorus, whose calculated gaps are under 0.1 eV, came within 13% of their measured conductivities. Cu, TiC and θ-TaN came within 15% of the lattice's part in published calculations that have that scattering, but W was 4 times as high. Al was about 2 to 3.5 times as high as published even without it. TiN, HfN, TaC and NbC, which were checked for their high values, were 4 to 9 times as high as published lattice parts.", "The conductivity would be 6% higher without four-phonon scattering, and 4% lower in the relaxation-time approximation.", "Our own correction for the longest sound waves, which phono3py's mesh samples poorly, gives 9% of the conductivity.", "The grains' walls are taken to scatter every phonon. The conductivity in grains includes 0.09 W/(m K) of tunnelling, which was calculated again with the walls' scattering added to the modes' widths. The values by axis within one grain include tunnelling.", "Tunnelling isn't calculated again for the mean values without four-phonon scattering and with one isotope of each element, but is held at 0.09 W/(m K).", "By the fitted force constants, the lowest optical mode at Γ is 62 cm⁻¹, moving the atoms mostly along a, with 45% of its kinetic energy on As (20% on As2 and 20% on As3), 31% on Ba and 24% on Sr; and the lowest mode of the waves that double the cell, at q = (0, 0, 1/2), is 26 cm⁻¹, moving the atoms mostly along a, with 55% of its kinetic energy on As (19% on As1 and 18% on As4), 31% on Ba and 14% on Sr. Under 40 cm⁻¹ the fit can be off by tens of cm⁻¹, and can hide a weak instability. A mode can be low because its atoms are heavy, so these shares needn't show which atom is held most loosely.", "A separate calculation of its harmonic spectrum, by frozen waves, found no imaginary mode at its own wavevectors.", "The remaining notes are on the crystal's structure and ground state.", "The ground state's bands, in r²SCAN+rVV10, touch or overlap only slightly, and that functional can close a real gap."]}, "run_times": {"this_property": ["Drawing of randomly displaced supercells: 2 s on 4 vCPUs (AMD EPYC).", "r²SCAN+rVV10 single point, 248 runs: from 8 s (18 atoms, 36 k-points) to 34 s (30 atoms, 4×4×4 k-mesh) on 16 vCPUs, summing to 70 min.", "phono3py and FourPhonon, phonon Boltzmann transport with three-phonon scattering and randomly sampled four-phonon processes, after a fit of force constants to given forces (6 atoms, 1,995 three-phonon q-points): 5.4 min on 16 vCPUs (AMD EPYC).", "Together these used 20 vCPU-hours."]}}